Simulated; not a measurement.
{"formula": "LiEr3Hg2", "space_group": "Cmmm", "property": "vacancy", "of": {"defect": "Hg vacancy", "charge": 0}, "method": {"name": "r²SCAN supercell, relaxed in a fixed cell", "program": "our DFT code", "known_error": "In 25 pure metals the vacancy's energy was 0.3 eV from the measured one on average and up to 1.1 eV off; no alloy or metallic compound was checked, and of magnetic compounds only two oxides, whose O vacancies were 0.3 and 0.9 eV too high."}, "notes": ["It is in a supercell of 54 atoms that repeats every 10.9 Å.", "Its cell was run without spin, so no moment was looked for.", "The 4f electrons of Er are held in the core, so their moments are left out, and their number can't change beside a vacancy.", "In the compound the chemical potential of Hg is at most its element's, and wherever it is lower, the vacancy costs less by as much.", "The values leave out spin–orbit coupling.", "The remaining notes are on the crystal's structure and ground state.", "Er is calculated as trivalent, with its 4f electrons held in the core, so their moment and levels are left out. Its PAW file is pslibrary's, regenerated with an added f projector that was set by agreement with VASP.", "The ground state's values with spin–orbit coupling are our DFT code's without it, plus the changes that VASP finds in r²SCAN, since our DFT code can't add it with our PAW files that hold 4f electrons in the core."], "structure": {"cell": {"a": 5.062, "b": 15.617, "c": 3.688}, "sites": [["Li", "2a", 0, 0, 0], ["Er", "2c", 0.5, 0, 0.5], ["Er", "4j", 0, 0.1707, 0.5], ["Hg", "4i", 0, 0.3464, 0]], "relaxed_in": "r²SCAN", "starting_structure": "a calculated one from the Alexandria database"}, "values": {"formation_energy_with_its_atom_put_in_its_element_eV": 2.21, "the_same_with_no_atom_moved_eV": 2.26, "element_as": "solid Hg (space group R-3m)", "change_of_net_moment_without_4f_moments_muB": null}, "ground_state": {"method": "r²SCAN", "program": "our DFT code", "energy_above_hull_meV_per_atom": 53, "magnetic_order_without_4f_moments": "none"}, "notes_on_the_results": {"notes": ["Relaxing moves the nearest atoms: 8 Er by 0.01 Å inwards on average; 2 Li by 0.12 Å outwards.", "A learned potential (PET-OMat) gave DFT its first guess, and found no other low minimum by pushing the atoms around this vacancy."]}, "run_times": {"this_property": ["The learned potential PET-OMat, relaxations of a supercell with a vacancy (53 atoms, 1 defect position): 36 s on 16 vCPUs (Intel Xeon).", "Our DFT code, r²SCAN relaxation in a fixed cell, 2 runs (16 k-points, 4 steps): 62 s (54 atoms) and 83 s (53 atoms) on 16 vCPUs (Intel Xeon).", "Our DFT code, r²SCAN single point, 2 runs (6 atoms): 10 s (144 k-points) and 27 s (972 k-points) on 4 vCPUs (Intel Xeon).", "Our DFT code, r²SCAN single point, 2 runs (53 atoms): 34 s (16 k-points) and 4.9 min (108 k-points) on 16 vCPUs (Intel Xeon).", "Together these used 2.3 vCPU-hours.", "Its runs, timed or not, include those on the perfect crystal, but not any shared ones behind its element's energy."]}}